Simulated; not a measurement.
{"formula": "GeP", "space_group": "R-3m", "property": "orbital make-up of the electronic states", "method": {"name": "r²SCAN+rVV10, with Löwdin's projections of the states", "program": "our DFT code", "known_error": "In our tests on 61 crystals, our DFT code and VASP agreed within 0.05 eV on a centre and 1 point on a share nine times in ten, but another choice of orbitals often changes a share by 10 to 60% of itself, and typically moves a centre by 0.1 eV, or by 0.3 for an early metal's d and 0.7 for a metal's p."}, "notes": ["Our DFT code projects the states on free atoms' orbitals, made orthogonal by Löwdin's method, and our own script averages over energy, so counts and shares are approximate.", "A shell's centre is the mean energy of the middle 80% of its filled states, over all its element's atoms, and its marks are the means around their 10% and 90% points. Its count includes its share of the bonds, so a formally empty shell has one too.", "Energies are from the Fermi level, and states are counted down to −17 eV. A shell may have gaps between its marks, so its centre is a mean and needn't be a level. Weight in a distant band can pull a mark far out, and the centre too.", "Densities of states are of both spins, and are converged to about 5%, except beside narrow peaks and in dips. Those at the Fermi level are averaged over about 0.1 eV, so beside a steep edge they take in its tail.", "The rest of the states lies in shells that aren't named, such as most elements' outer s, or in no orbital, as between the atoms."], "caution": "The crystal's structure or ground state is in some doubt; see the notes after the results.", "structure": {"cell": {"a": 3.626, "c": 23.023}, "sites": [["Ge", "6c", 0, 0, 0.0531], ["P", "6c", 0, 0, 0.2349]], "relaxed_in": "r²SCAN+rVV10", "starting_structure": "a calculated one from the Alexandria database"}, "values": {"filled_shells": {"Ge 4s": {"electrons_per_atom": 1.3, "centre_eV": -10.35, "lower_mark_eV": -14.0, "upper_mark_eV": -5.5}, "Ge 4p": {"electrons_per_atom": 2.5, "centre_eV": null, "lower_mark_eV": null, "upper_mark_eV": -2.4}, "P 3p": {"electrons_per_atom": 3.5, "centre_eV": -4.0, "lower_mark_eV": -8.7, "upper_mark_eV": -1.9}}, "states_at_the_fermi_level_per_eV_per_atom": 0.032, "mean_states_per_eV_per_atom_in_ranges_from_the_fermi_level": {"−1.5 to 0 eV": 0.079, "−0.3 to 0 eV": 0.027, "0 to 0.3 eV": 0.039, "0 to 1.5 eV": 0.31}, "shares_at_the_fermi_level_percent": {"P 3p": 55, "Ge 4s": 24, "Ge 4p": 10, "the rest": 11}, "states_at_the_fermi_level_per_eV_per_atom_of_its_element": {"Ge 4s": 0.015, "Ge 4p": 0.007, "P 3p": 0.036}}, "ground_state": {"method": "r²SCAN+rVV10", "program": "our DFT code", "energy_above_hull_meV_per_atom": 18, "magnetic_order": "none"}, "notes_on_the_results": {"notes": ["Part of Ge 4p lies far down, among the s bands, which pull its lower mark down to −11.9 eV, and can pull its centre too, which comes out at −5.55 eV, so neither is given as a value.", "Within 1.5 eV of the Fermi level the density of states, per eV and atom and averaged over about 0.1 eV, is highest (0.69) at +1.20 eV. Within 1.5 eV of the Fermi level it is lowest (0.024) at −0.10 eV.", "The remaining notes are on the crystal's structure and ground state.", "The crystal lies 18 meV per atom above another structure of this formula, a measured one (COD 1562070) in space group C2/m.", "The ground state's bands, in r²SCAN+rVV10, touch or overlap only slightly, and that functional can close a real gap."]}, "run_times": {"this_property": ["Our DFT code, r²SCAN+rVV10 single point with density of states (4 atoms, 11×11×11 k-mesh, 21×21×21 k-mesh for the density of states): 19 s on 16 vCPUs (Intel Xeon)."]}}